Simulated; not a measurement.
{"formula": "Li8As2Se", "space_group": "Immm", "property": "relaxed structure and formation energy", "method": {"name": "r²SCAN", "program": "dft", "known_error": "On compounds other than oxides and halides in our tests, it missed measured formation enthalpies by 0.06 eV per atom and volumes by 1.6% on average. Its competing phases and elements may have used any of our builds. Put on one zero, their energies agreed within 0.13 meV per atom in nine of ten, but about one magnetic run in fifty ended in another state."}, "notes": ["A learned potential took the relaxation's first steps, and DFT finished it. No distortion of lower symmetry was looked for, except any that an order of spins or orbitals brings, so the crystal may be unstable against one.", "The hull is built from a list of measured and predicted phases of these elements, in the same method. Most of those were relaxed by a learned potential and then loosely by DFT, which in a few left the potential's cell as it was.", "A label such as Li1 counts that element's sites, in the structure's order.", "Our list of phases has no other structure of this formula, so none was compared.", "The gap in r²SCAN is typically 20 to 30% too narrow, by our tests."], "structure": {"cell": {"a": 4.317, "b": 6.021, "c": 13.064}, "sites": [["Li", "4g", 0, 0.278, 0], ["Li", "4i", 0, 0, 0.1871], ["Li", "8l", 0, 0.2357, 0.3463], ["As", "4j", 0.5, 0, 0.324], ["Se", "2b", 0, 0.5, 0.5]], "relaxed_in": "r²SCAN", "before_relaxation": {"source": "a calculated one from the Alexandria database", "space_group": "Immm", "cell": {"a": 4.344, "b": 6.051, "c": 13.116}, "sites": [["Li", "4g", 0, 0.2774, 0], ["Li", "4i", 0, 0, 0.1851], ["Li", "8l", 0, 0.2359, 0.346], ["As", "4j", 0.5, 0, 0.3237], ["Se", "2b", 0, 0.5, 0.5]]}}, "values": {"formation_energy_eV_per_atom": -0.95, "energy_above_hull_meV_per_atom": 38, "cohesive_energy_eV_per_atom": 2.85, "band_gap_eV": 1.66, "gap_is_direct": true, "least_direct_gap_eV": 1.66, "density_g_per_cm3": 2.78, "volume_Å3_per_atom": 15.43, "magnetic_order": "none", "dimensions_of_bonding": 3, "is_polar": false, "nearest_neighbours_Å": {"Li–Li": 2.52, "Li–Se": 2.56, "Li–As": 2.6}, "neighbours": {"Li1": "2 As at 2.66 Å, 7 Li (1 at 2.67, 4 at 2.95 and 2 at 2.96 Å) and 2 Se at 2.73 Å [LiAs₂Se₂ tetrahedron, angles 104 to 120°]", "Li2": "8 Li (2 at 2.52, 4 at 2.72 and 2 at 2.96 Å) and 4 As (2 at 2.80 and 2 at 3.01 Å)", "Li3": "6 Li at 2.52 to 2.95 Å, 1 Se at 2.56 Å and 3 As (2 at 2.60 and 1 at 2.74 Å) [LiSeAs₃ tetrahedron, angles 103 to 115°]", "As": "12 Li at 2.60 to 3.01 Å [distorted AsLi₁₂ anticuboctahedron]", "Se": "8 Li (4 at 2.56 and 4 at 2.73 Å) [SeLi₈ cube]"}, "lowest_mixture_of_other_formulas": [{"formula": "Li3As", "space_group": "P6_3/mmc", "share_of_atoms": 0.727, "formation_energy_eV_per_atom": -0.823, "structure_is_from": "the Materials Project"}, {"formula": "Li2Se", "space_group": "Fm-3m", "share_of_atoms": 0.273, "formation_energy_eV_per_atom": -1.429, "structure_is_from": "the Materials Project"}], "energy_above_that_mixture_meV_per_atom": 38}, "notes_on_the_results": {"notes": ["Through its 2 As and 2 Se, Li1 shares edges with 6 Li, and corners with 24 Li (Li–As/Se–Li 63 to 180°). Through its 4 As, Li2 shares faces with 2 Li, edges with 8 Li, and corners with 22 Li (Li–As–Li 63 to 174°). Through its 3 As and 1 Se, Li3 shares a face with 1 Li, edges with 8 Li, and corners with 21 Li (Li–Se/As–Li 100 to 180°).", "The formation energy is relative to bcc Li, black As (not its usual form) and trigonal Se.", "The relaxed crystal is itself among the listed phases, one from Alexandria.", "No moments survive from a start with parallel spins.", "The band gap is direct, at the zone-boundary point k = (0, 0, 1). Here k is in the reciprocal axes of the conventional cell."]}, "run_times": {"relaxation_and_ground_state": ["The learned potential PET-MAD, first guess at the structure, which DFT may not use (11 atoms): 14 s on 4 vCPUs (AMD EPYC).", "r²SCAN single point, 2 runs (11 atoms): 13 s (72 k-points, spin-polarised) and 15 s (240 k-points) on 4 vCPUs (Intel Xeon).", "r²SCAN relaxation (11 atoms, 72 k-points, 5 steps): 13 s on 4 vCPUs (Intel Xeon).", "r²SCAN single point with band energies, 2 runs (11 atoms, 72 k-points): 10 s (bands at 15 k-points) and 13 s (bands at 78 k-points) on 4 vCPUs (Intel Xeon).", "Together these used 5.2 vCPU-minutes."]}}